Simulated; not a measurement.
{"formula": "CrFe12Ge3", "space_group": "Pm-3m", "property": "relaxed structure and formation energy", "method": {"name": "r²SCAN", "program": "dft", "known_error": "On magnetic metals in our tests, it missed measured formation enthalpies by 0.08 eV per atom and volumes by 2% on average. Its competing phases and elements may have used any of our builds. Put on one zero, their energies agreed within 0.13 meV per atom in nine of ten, but about one magnetic run in fifty ended in another state."}, "notes": ["A learned potential took the relaxation's first steps, and DFT finished it. No distortion of lower symmetry was looked for, except any that an order of spins or orbitals brings, so the crystal may be unstable against one.", "The hull is built from a list of measured and predicted phases of these elements, in the same method. Most of those were relaxed by a learned potential and then loosely by DFT, which in a few left the potential's cell as it was.", "In our tests the cohesive energies of 22 transition metals missed by 0.4 eV per atom on average, and a compound carries its elements' errors in proportion.", "The states at the Fermi level are averaged over about 0.1 eV.", "A label such as Fe1 counts that element's sites, in the structure's order.", "Our list of phases has no other structure of this formula, so none was compared.", "r²SCAN puts the magnetic metals Cr, Fe and Co too low in energy beside many of their compounds, so one that has been made can seem unstable, most of all where that element is among its competing phases. In our tests, the formation energies of CoSb, Co₂P, Zr₂Co, HfCo₂, FeGe, FeSi and Cr₃Si lay about 0.1 to 0.2 eV per atom above measured ones, but those of Pt's alloys with Cr or Fe (CrPt₃, FePt, FePt₃ and Fe₃Pt) lay about as far below.", "r²SCAN can give a metal moments that are too large, or that the real one lacks, and can choose the wrong order."], "structure": {"cell": {"a": 5.755}, "sites": [["Cr", "1a", 0, 0, 0], ["Fe", "1b", 0.5, 0.5, 0.5], ["Fe", "3d", 0.5, 0, 0], ["Fe", "8g", 0.2478, 0.2478, 0.2478], ["Ge", "3c", 0, 0.5, 0.5]], "relaxed_in": "r²SCAN", "before_relaxation": {"source": "a calculated one, made by putting other elements into a structure from the Materials Project or the Crystallography Open Database and relaxing it with the learned potential PET-OMat", "space_group": "Pm-3m", "cell": {"a": 5.7}, "sites": [["Cr", "1a", 0, 0, 0], ["Fe", "1b", 0.5, 0.5, 0.5], ["Fe", "3d", 0.5, 0, 0], ["Fe", "8g", 0.2459, 0.2459, 0.2459], ["Ge", "3c", 0, 0.5, 0.5]]}}, "values": {"formation_energy_eV_per_atom": 0.028, "energy_above_hull_meV_per_atom": 91, "cohesive_energy_eV_per_atom": 4.42, "band_gap_eV": 0.0, "states_at_fermi_level_per_eV_per_atom": 0.86, "unenhanced_sommerfeld_coefficient_mJ_per_K2_per_mol_of_atoms": 2.02, "density_g_per_cm3": 8.19, "volume_Å3_per_atom": 11.91, "magnetic_order": "ferrimagnetic", "kind_of_order_is_decided_in_this_method": true, "net_moment_μB_per_formula_unit": 26.69, "dimensions_of_bonding": 3, "is_polar": false, "nearest_neighbours_Å": {"Cr–Fe": 2.47, "Fe–Fe": 2.48, "Fe–Ge": 2.5}, "neighbours": {"Cr": "14 Fe (8 at 2.47 and 6 at 2.88 Å)", "Fe1": "8 Fe at 2.51 Å and 6 Ge at 2.88 Å", "Fe2": "8 Fe at 2.48 Å, 2 Cr at 2.88 Å and 4 Ge at 2.88 Å", "Fe3": "1 Cr at 2.47 Å, 10 Fe (4 at 2.48 to 2.51 and 6 at 2.85 to 2.90 Å) and 3 Ge at 2.50 Å", "Ge": "14 Fe (8 at 2.50 and 6 at 2.88 Å)"}, "lowest_mixture_of_other_formulas": [{"formula": "Fe3Ge", "space_group": "Pm-3m", "share_of_atoms": 0.625, "formation_energy_eV_per_atom": -0.075, "structure_is_from": "the Materials Project"}, {"formula": "Fe9Ge", "space_group": "C2/m", "share_of_atoms": 0.312, "formation_energy_eV_per_atom": -0.05, "structure_is_by_analogy": true}, {"formula": "Cr", "share_of_atoms": 0.062}], "energy_above_that_mixture_meV_per_atom": 91}, "notes_on_the_results": {"notes": ["The formation energy is relative to antiferromagnetic bcc Cr, ferromagnetic bcc Fe and diamond Ge."]}, "run_times": {"relaxation_and_ground_state": ["The learned potential PET-OMat, first guess at the structure, which DFT may not use (16 atoms): 6 s on 4 vCPUs (Intel Xeon).", "r²SCAN single point (16 atoms, 54 k-points, spin-polarised): 49 s on 4 vCPUs (AMD EPYC).", "r²SCAN relaxation, 2 runs (16 atoms, 256 k-points, spin-polarised, 6 steps): 16 to 64 s each on 16 vCPUs (AMD EPYC).", "r²SCAN single point, 23 runs (16 atoms, 256 k-points, light settings): from 14 s to 2.1 min (spin-polarised) on 4 vCPUs, summing to 23 min.", "r²SCAN single point, 23 runs (spin-polarised): from 10 s to 65 s (both of those: 16 atoms, 256 k-points, light settings) on 16 vCPUs, summing to 9.4 min.", "r²SCAN single point with band energies (16 atoms, 1,024 k-points, bands at 55 k-points, spin-polarised): 23 s on 16 vCPUs (AMD EPYC).", "Together these used 4.5 vCPU-hours."]}}